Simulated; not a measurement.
{"material": "ZrGe on diamond(001)", "family": "contacts to diamond", "design": {"semiconductor": "diamond", "face": "(001)", "contact": "ZrGe", "termination": null}, "name": "ZrGe on diamond(001)", "semiconductor": "diamond", "semiconductor_face": "(001)", "contact": "ZrGe", "contact_structure": "FeB type", "contact_space_group": "Pnma", "spin": "none, so any magnetic order is left out", "terminating_element": null, "segregated_element": null, "method": "Periodic cells of alternating semiconductor and contact, each with two interfaces and its own orientation of the contact, which takes the strain. The learned potential PET-MAD chose each cell's endings and arrangement. Our DFT code then relaxed all but the semiconductor's middle in r²SCAN (PAW, 480 eV). A barrier joins r²SCAN's Fermi level to the bulk's HSE06 band edges through the electrostatic potential in that middle, with spin–orbit coupling in the valence edge. It and the interface energy are means of the cell's two interfaces. The interface energy is against the bulk semiconductor and the strained contact, whose strain energy is the learned potential's, at the chemical potentials given, which are in the middle of any range that is left free, and against the pure element for any added atoms. That with no reservoir has each cell at the potentials that favour it least, of those that the two crystals allow. A relaxation has settled once its forces are under 0.12 eV/Å and the next step promises under 0.03 eV, or once they are under 0.35 eV/Å and two steps have gained under 0.03 eV.", "check_against_measurements": {"summary": "This method failed its comparison with measurements on such contacts. Against published hole barriers of 38 contacts on bare or terminated diamond, it was 0.62 eV off (root mean square), and 0.31 eV too high on average. The difference between two contacts or terminations was 0.66 eV off, which ties with the 0.67 eV of predicting none. Compounds and interface energies are unchecked. That comparison came before terminated faces were made to keep their order, and a rerun of most of those cases was no better. The calculated gap is 5.30 eV, against a measured 5.47 (as quoted by Baumann and Nemanich, Journal of Applied Physics 83, 2072, 1998). So these values are this method's, and aren't known to be a real contact's.", "properties": {}}, "notes": ["every interface is clean and at 0 K; the search lets the outer 3 to 4 Å of each crystal mix, which for a reactive metal can take up most or all of the contact, as that may be only 11 Å thick", "the search is short and can miss the lowest arrangement, and the barriers have no image lowering or band bending", "the k-mesh is shifted to leave out the zone's centre, so states at a band's very edge aren't sampled; a negative barrier means that the Fermi level lies in the band, and its size is rough", "VASP supplied the band edges' small steps from the k-mesh to the true extrema, and the spin–orbit shift"], "electron_barrier_eV": 3.77, "hole_barrier_eV": 1.52, "hse06_band_gap_eV": 5.3, "interface_energy_J_per_m2": 2.93, "interface_energy_with_no_reservoir_J_per_m2": 3.58, "values_are": "means over the cells", "cells_without_a_result": 0, "barrier_standard_error_eV": 0.1, "barrier_standard_error_is": "from the 0.14 eV by which such a contact's cells usually scatter", "chemical_potentials_against_the_elements_eV": {"C": 0.0, "Zr": -0.88, "Ge": -0.88}, "cells": [{"contact_face": "(100)", "contact_strains_percent": [-3.5, -6.9], "area_angstrom2": 38.0, "formula": "C132Ge12Zr16", "electron_barrier_eV": 3.78, "hole_barrier_eV": 1.52, "interface_energy_J_per_m2": 2.69, "k_mesh": [6, 4, 1], "largest_force_eV_per_angstrom": 0.304, "relaxation_settled": true, "thickest_mixed_layer_angstrom": 0.0, "contact_atoms": 28, "contact_atoms_over_3.6_angstrom_from_the_semiconductors": 18, "structure_from_the_learned_potential": {"lattice_angstrom": [[5.035, 0.0, 0.0], [0.0, 7.553, 0.0], [2.311, -1.893, 33.317]], "species": ["Ge", "Ge", "Ge", "Ge", "Zr", "Zr", "Zr", "Zr", "C", "C", "C", "C", "C", "C", "C", "C", "C", "C", "C", "C", "C", "C", "C", "C", "C", "C", "C", "C", "C", "C", "C", "C", "C", "C", "C", "C", "C", "C", "C", "C", "C", "C", "C", "C", "C", "C", "C", "C", "C", "C", "C", "C", "C", "C", "C", "C", "C", "C", "C", "C", "C", "C", "C", "C", "C", "C", "C", "C", "C", "C", "C", "C", "C", "C", "C", "C", "C", "C", "C", "C", "C", "C", "C", "C", "C", "C", "C", "C", "C", "C", "C", "C", "C", "C", "C", "C", "C", "C", "C", "C", "C", "C", "C", "C", "C", "C", "C", "C", "C", "C", "C", "C", "C", "C", "C", "C", "C", "C", "C", "C", "C", "C", "C", "C", "C", "C", "C", "C", "C", "C", "C", "C", "C", "C", "C", "C", "C", "C", "C", "C", "Zr", "Zr", "Zr", "Zr", "Ge", "Ge", "Ge", "Ge", "Zr", "Zr", "Zr", "Zr", "Ge", "Ge", "Ge", "Ge", "Zr", "Zr", "Zr", "Zr"], "cartesian_positions_angstrom": [[0.322, 5.708, -13.566], [0.321, 1.848, -13.572], [3.64, 3.776, -13.249], [3.618, 7.551, -12.978], [1.278, 3.779, -11.818], [1.244, 7.56, -11.619], [3.782, 5.471, -11.119], [3.78, 2.088, -11.122], [5.032, 3.773, -9.906], [2.533, 3.777, -9.898], [2.495, 6.762, -9.673], [0.031, 6.767, -9.668], [2.496, 0.785, -9.676], [0.026, 0.791, -9.676], [1.26, 3.77, -9.04], [3.783, 3.776, -9.031], [3.78, 6.394, -8.869], [3.778, 1.158, -8.872], [1.266, 6.394, -8.85], [1.262, 1.164, -8.854], [1.268, 5.06, -8.081], [1.265, 2.49, -8.07], [3.774, 2.49, -8.05], [3.78, 5.06, -8.052], [3.772, 7.555, -7.879], [1.256, 7.555, -7.859], [2.524, 5.041, -7.157], [2.516, 2.508, -7.15], [5.041, 5.036, -7.161], [5.036, 2.516, -7.154], [5.034, 7.553, -7.028], [2.514, 7.55, -7.029], [2.519, 3.775, -6.268], [5.039, 3.777, -6.264], [2.513, 6.278, -6.203], [0.001, 1.274, -6.207], [2.516, 1.269, -6.2], [5.03, 6.277, -6.205], [1.259, 3.775, -5.364], [3.777, 3.774, -5.362], [3.773, 6.282, -5.322], [1.256, 6.28, -5.322], [3.78, 1.277, -5.326], [1.254, 1.274, -5.323], [3.783, 2.522, -4.445], [1.26, 2.524, -4.447], [3.774, 5.032, -4.451], [1.262, 5.028, -4.448], [1.257, 7.555, -4.44], [3.773, 7.556, -4.442], [2.518, 0.0, -3.561], [2.518, 2.518, -3.561], [2.518, 5.036, -3.561], [0.0, 0.0, -3.561], [0.0, 2.518, -3.561], [0.0, 5.036, -3.561], [2.518, 1.259, -2.67], [2.518, 3.777, -2.67], [2.518, 6.294, -2.67], [0.0, 1.259, -2.67], [0.0, 3.777, -2.67], [5.036, 6.294, -2.67], [3.777, 6.294, -1.78], [3.777, 1.259, -1.78], [3.777, 3.777, -1.78], [1.259, 6.294, -1.78], [1.259, 1.259, -1.78], [1.259, 3.777, -1.78], [3.777, 7.553, -0.89], [3.777, 2.518, -0.89], [3.777, 5.036, -0.89], [1.259, 7.553, -0.89], [1.259, 2.518, -0.89], [1.259, 5.036, -0.89], [0.0, 5.036, 0.0], [0.0, 0.0, 0.0], [0.0, 2.518, 0.0], [2.518, 5.036, 0.0], [2.518, 0.0, 0.0], [2.518, 2.518, 0.0], [0.0, 6.294, 0.89], [0.0, 1.259, 0.89], [0.0, 3.777, 0.89], [2.518, 6.294, 0.89], [2.518, 1.259, 0.89], [2.518, 3.777, 0.89], [1.259, 3.777, 1.78], [1.259, 6.294, 1.78], [1.259, 1.259, 1.78], [3.777, 3.777, 1.78], [3.777, 6.294, 1.78], [3.777, 1.259, 1.78], [1.259, 5.036, 2.67], [1.259, 7.553, 2.67], [1.259, 2.518, 2.67], [3.777, 5.036, 2.67], [3.777, 7.553, 2.67], [3.777, 2.518, 2.67], [2.518, 2.518, 3.561], [2.518, 5.036, 3.561], [2.518, 0.0, 3.561], [5.036, 2.518, 3.561], [5.036, 5.036, 3.561], [5.036, 0.0, 3.561], [2.522, 1.275, 4.438], [2.516, 6.277, 4.441], [5.037, 1.278, 4.439], [0.004, 6.276, 4.438], [0.0, 3.777, 4.473], [2.519, 3.776, 4.465], [3.779, 1.273, 5.314], [3.777, 6.28, 5.309], [1.263, 1.274, 5.313], [1.258, 6.279, 5.317], [1.264, 3.774, 5.368], [3.774, 3.779, 5.368], [3.781, 7.554, 6.143], [1.268, 7.552, 6.143], [1.262, 2.516, 6.269], [3.782, 2.515, 6.265], [1.263, 5.037, 6.269], [3.778, 5.04, 6.266], [5.043, 7.555, 6.966], [2.524, 7.554, 6.989], [2.524, 2.496, 7.157], [2.521, 5.057, 7.158], [5.038, 5.058, 7.181], [0.003, 2.494, 7.18], [5.041, 6.393, 7.951], [5.044, 1.162, 7.955], [2.526, 1.16, 7.976], [2.52, 6.392, 7.977], [2.522, 3.775, 8.139], [5.04, 3.774, 8.147], [1.241, 0.792, 8.779], [1.235, 6.768, 8.777], [3.814, 0.784, 8.776], [3.812, 6.761, 8.78], [1.27, 3.775, 9.016], [3.77, 3.775, 9.013], [2.527, 2.084, 10.224], [2.524, 5.464, 10.225], [0.024, 7.549, 10.732], [5.028, 3.777, 10.93], [2.69, 7.551, 12.081], [2.67, 3.772, 12.355], [0.954, 1.842, 12.674], [0.957, 5.703, 12.683], [3.644, 1.841, 13.915], [3.641, 5.706, 13.911], [1.132, 7.556, 14.756], [1.101, 3.765, 14.748], [3.5, 7.551, 15.959], [3.49, 3.771, 15.921], [0.098, 1.886, 16.5], [0.089, 5.658, 16.462], [2.486, 1.89, 17.68], [2.454, 5.654, 17.67], [4.981, 7.507, 18.509], [4.976, 3.813, 18.505]]}, "structure_relaxed_in_r2scan": {"lattice_angstrom": [[5.035, 0.0, 0.0], [0.0, 7.553, 0.0], [2.339, -1.891, 33.336]], "species": ["Ge", "Ge", "Ge", "Ge", "Zr", "Zr", "Zr", "Zr", "C", "C", "C", "C", "C", "C", "C", "C", "C", "C", "C", "C", "C", "C", "C", "C", "C", "C", "C", "C", "C", "C", "C", "C", "C", "C", "C", "C", "C", "C", "C", "C", "C", "C", "C", "C", "C", "C", "C", "C", "C", "C", "C", "C", "C", "C", "C", "C", "C", "C", "C", "C", "C", "C", "C", "C", "C", "C", "C", "C", "C", "C", "C", "C", "C", "C", "C", "C", "C", "C", "C", "C", "C", "C", "C", "C", "C", "C", "C", "C", "C", "C", "C", "C", "C", "C", "C", "C", "C", "C", "C", "C", "C", "C", "C", "C", "C", "C", "C", "C", "C", "C", "C", "C", "C", "C", "C", "C", "C", "C", "C", "C", "C", "C", "C", "C", "C", "C", "C", "C", "C", "C", "C", "C", "C", "C", "C", "C", "C", "C", "C", "C", "Zr", "Zr", "Zr", "Zr", "Ge", "Ge", "Ge", "Ge", "Zr", "Zr", "Zr", "Zr", "Ge", "Ge", "Ge", "Ge", "Zr", "Zr", "Zr", "Zr"], "cartesian_positions_angstrom": [[0.338, 5.687, -13.554], [0.338, 1.869, -13.553], [3.663, 3.778, -13.226], [3.659, 7.554, -13.009], [1.261, 3.777, -11.795], [1.225, 7.556, -11.624], [3.787, 5.46, -11.089], [3.786, 2.095, -11.09], [5.014, 3.777, -9.91], [2.529, 3.777, -9.91], [2.487, 6.757, -9.693], [0.019, 6.758, -9.683], [2.487, 0.793, -9.693], [0.015, 0.795, -9.684], [1.255, 3.774, -9.046], [3.772, 3.778, -9.006], [3.772, 6.402, -8.865], [3.77, 1.155, -8.862], [1.255, 6.393, -8.867], [1.253, 1.165, -8.869], [1.254, 5.055, -8.091], [1.262, 2.499, -8.085], [3.773, 2.501, -8.061], [3.771, 5.056, -8.065], [3.775, 7.554, -7.881], [1.258, 7.555, -7.874], [2.511, 5.037, -7.169], [2.515, 2.518, -7.16], [5.031, 5.034, -7.167], [5.038, 2.518, -7.166], [5.036, 7.555, -7.035], [2.516, 7.55, -7.036], [2.514, 3.781, -6.265], [5.036, 3.776, -6.265], [2.512, 6.273, -6.212], [-0.001, 1.279, -6.212], [2.511, 1.274, -6.211], [5.031, 6.276, -6.213], [1.256, 3.774, -5.358], [3.775, 3.775, -5.36], [3.772, 6.28, -5.328], [1.255, 6.281, -5.326], [3.775, 1.281, -5.331], [1.253, 1.28, -5.326], [3.779, 2.524, -4.446], [1.259, 2.525, -4.444], [3.776, 5.03, -4.45], [1.26, 5.03, -4.45], [1.258, 7.557, -4.447], [3.775, 7.558, -4.448], [2.518, 0.0, -3.561], [2.518, 2.518, -3.561], [2.518, 5.036, -3.561], [0.0, 0.0, -3.561], [0.0, 2.518, -3.561], [0.0, 5.036, -3.561], [2.518, 1.259, -2.67], [2.518, 3.777, -2.67], [2.518, 6.294, -2.67], [0.0, 1.259, -2.67], [0.0, 3.777, -2.67], [5.036, 6.294, -2.67], [3.777, 6.294, -1.78], [3.777, 1.259, -1.78], [3.777, 3.777, -1.78], [1.259, 6.294, -1.78], [1.259, 1.259, -1.78], [1.259, 3.777, -1.78], [3.777, 7.553, -0.89], [3.777, 2.518, -0.89], [3.777, 5.036, -0.89], [1.259, 7.553, -0.89], [1.259, 2.518, -0.89], [1.259, 5.036, -0.89], [0.0, 5.036, 0.0], [0.0, 0.0, 0.0], [0.0, 2.518, 0.0], [2.518, 5.036, 0.0], [2.518, 0.0, 0.0], [2.518, 2.518, 0.0], [0.0, 6.294, 0.89], [0.0, 1.259, 0.89], [0.0, 3.777, 0.89], [2.518, 6.294, 0.89], [2.518, 1.259, 0.89], [2.518, 3.777, 0.89], [1.259, 3.777, 1.78], [1.259, 6.294, 1.78], [1.259, 1.259, 1.78], [3.777, 3.777, 1.78], [3.777, 6.294, 1.78], [3.777, 1.259, 1.78], [1.259, 5.036, 2.67], [1.259, 7.553, 2.67], [1.259, 2.518, 2.67], [3.777, 5.036, 2.67], [3.777, 7.553, 2.67], [3.777, 2.518, 2.67], [2.518, 2.518, 3.561], [2.518, 5.036, 3.561], [2.518, 0.0, 3.561], [5.036, 2.518, 3.561], [5.036, 5.036, 3.561], [5.036, 0.0, 3.561], [2.516, 1.276, 4.444], [2.513, 6.277, 4.44], [5.036, 1.275, 4.44], [0.0, 6.279, 4.44], [-0.003, 3.777, 4.473], [2.511, 3.776, 4.473], [3.779, 1.271, 5.322], [3.774, 6.278, 5.318], [1.255, 1.272, 5.326], [1.256, 6.279, 5.324], [1.252, 3.781, 5.381], [3.773, 3.781, 5.374], [3.774, 7.551, 6.154], [1.252, 7.551, 6.157], [1.25, 2.515, 6.276], [3.769, 2.516, 6.272], [1.25, 5.042, 6.281], [3.769, 5.042, 6.276], [5.03, 7.556, 6.996], [2.515, 7.551, 6.997], [2.511, 2.498, 7.173], [2.512, 5.056, 7.178], [5.025, 5.053, 7.2], [-0.009, 2.499, 7.199], [5.027, 6.389, 7.981], [5.03, 1.166, 7.984], [2.511, 1.153, 7.976], [2.512, 6.4, 7.98], [2.51, 3.775, 8.117], [5.028, 3.776, 8.158], [1.231, 0.791, 8.796], [1.228, 6.754, 8.797], [3.796, 0.795, 8.805], [3.797, 6.758, 8.808], [1.269, 3.775, 9.022], [3.753, 3.774, 9.022], [2.497, 2.092, 10.201], [2.497, 5.458, 10.204], [0.024, 7.55, 10.737], [5.023, 3.775, 10.907], [2.625, 7.552, 12.123], [2.622, 3.774, 12.339], [0.912, 1.866, 12.667], [0.912, 5.683, 12.667], [3.611, 1.854, 13.964], [3.606, 5.695, 13.957], [1.111, 7.552, 14.708], [1.088, 3.775, 14.721], [3.471, 7.549, 15.975], [3.467, 3.777, 15.953], [0.123, 1.884, 16.497], [0.118, 5.665, 16.474], [2.502, 1.886, 17.73], [2.478, 5.663, 17.742], [5.019, 7.519, 18.493], [5.013, 3.807, 18.486]]}}, {"contact_face": "(011)", "contact_strains_percent": [6.7, 0.2], "area_angstrom2": 50.7, "formula": "C176Ge16Zr20", "electron_barrier_eV": 3.77, "hole_barrier_eV": 1.52, "interface_energy_J_per_m2": 3.16, "k_mesh": [4, 4, 1], "largest_force_eV_per_angstrom": 0.328, "relaxation_settled": true, "thickest_mixed_layer_angstrom": 0.0, "contact_atoms": 36, "contact_atoms_over_3.6_angstrom_from_the_semiconductors": 22, "structure_from_the_learned_potential": {"lattice_angstrom": [[5.035, 5.035, 0.0], [-5.035, 5.035, 0.0], [2.285, -1.207, 34.483]], "species": ["Zr", "Zr", "Ge", "Ge", "Ge", "Ge", "Zr", "Zr", "Zr", "Zr", "C", "C", "C", "C", "C", "C", "C", "C", "C", "C", "C", "C", "C", "C", "C", "C", "C", "C", "C", "C", "C", "C", "C", "C", "C", "C", "C", "C", "C", "C", "C", "C", "C", "C", "C", "C", "C", "C", "C", "C", "C", "C", "C", "C", "C", "C", "C", "C", "C", "C", "C", "C", "C", "C", "C", "C", "C", "C", "C", "C", "C", "C", "C", "C", "C", "C", "C", "C", "C", "C", "C", "C", "C", "C", "C", "C", "C", "C", "C", "C", "C", "C", "C", "C", "C", "C", "C", "C", "C", "C", "C", "C", "C", "C", "C", "C", "C", "C", "C", "C", "C", "C", "C", "C", "C", "C", "C", "C", "C", "C", "C", "C", "C", "C", "C", "C", "C", "C", "C", "C", "C", "C", "C", "C", "C", "C", "C", "C", "C", "C", "C", "C", "C", "C", "C", "C", "C", "C", "C", "C", "C", "C", "C", "C", "C", "C", "C", "C", "C", "C", "C", "C", "C", "C", "C", "C", "C", "C", "C", "C", "C", "C", "C", "C", "C", "C", "C", "C", "C", "C", "C", "C", "C", "C", "C", "C", "Zr", "Zr", "Zr", "Zr", "Ge", "Ge", "Ge", "Ge", "Zr", "Zr", "Zr", "Zr", "Ge", "Ge", "Ge", "Ge", "Zr", "Zr", "Zr", "Zr", "Ge", "Ge", "Ge", "Ge", "Zr", "Zr"], "cartesian_positions_angstrom": [[-0.094, 0.437, -13.497], [-1.86, 7.365, -13.366], [0.724, 7.731, -12.396], [0.266, 2.866, -12.282], [2.672, 4.823, -11.87], [-2.631, 5.188, -11.826], [0.021, 5.171, -10.791], [0.02, 9.989, -10.522], [-2.371, 2.534, -10.438], [2.437, 2.54, -10.19], [-0.832, 3.796, -8.885], [0.873, 6.296, -8.878], [-0.843, 6.295, -8.873], [-0.855, 1.272, -8.866], [0.832, 3.801, -8.875], [0.844, 1.276, -8.858], [-0.878, 8.786, -8.853], [0.894, 8.787, -8.849], [-1.176, 2.526, -8.048], [1.171, 2.527, -8.039], [1.169, 7.55, -8.038], [3.864, 5.029, -8.038], [-1.171, 5.042, -8.035], [1.181, 5.043, -8.034], [-1.158, 7.548, -8.034], [-3.854, 5.037, -8.036], [-2.515, 5.039, -7.214], [2.522, 5.034, -7.215], [2.511, 7.55, -7.2], [-2.511, 7.551, -7.191], [0.001, 2.531, -7.041], [5.04, 5.037, -7.045], [0.007, 5.039, -7.036], [0.003, 7.55, -7.023], [2.526, 6.29, -6.289], [2.514, 3.781, -6.284], [-2.528, 6.293, -6.279], [-2.512, 3.779, -6.287], [0.003, 1.256, -6.19], [0.005, 3.784, -6.182], [0.005, 8.817, -6.184], [0.002, 6.292, -6.181], [-3.768, 6.291, -5.329], [1.277, 6.296, -5.349], [3.767, 3.779, -5.342], [1.272, 3.778, -5.33], [3.769, 6.291, -5.344], [-1.27, 3.778, -5.338], [-3.758, 3.774, -5.346], [-1.272, 6.295, -5.344], [3.766, 5.034, -4.447], [1.272, 5.046, -4.451], [-1.268, 5.039, -4.452], [-3.767, 5.024, -4.448], [1.273, 2.518, -4.439], [-1.276, 2.514, -4.449], [1.279, 7.554, -4.453], [-1.276, 7.555, -4.45], [0.0, 0.0, -3.561], [0.0, 2.518, -3.561], [-2.518, 2.518, -3.561], [-2.518, 5.036, -3.561], [2.518, 2.518, -3.561], [2.518, 5.036, -3.561], [0.0, 5.036, -3.561], [0.0, 7.553, -3.561], [0.0, 1.259, -2.67], [0.0, 3.777, -2.67], [-2.518, 3.777, -2.67], [-2.518, 6.294, -2.67], [2.518, 3.777, -2.67], [2.518, 6.294, -2.67], [0.0, 6.294, -2.67], [0.0, 8.812, -2.67], [-3.777, 3.777, -1.78], [1.259, 1.259, -1.78], [-1.259, 1.259, -1.78], [-1.259, 3.777, -1.78], [-1.259, 6.294, -1.78], [3.777, 3.777, -1.78], [1.259, 3.777, -1.78], [1.259, 6.294, -1.78], [-3.777, 5.036, -0.89], [1.259, 2.518, -0.89], [-1.259, 2.518, -0.89], [-1.259, 5.036, -0.89], [-1.259, 7.553, -0.89], [3.777, 5.036, -0.89], [1.259, 5.036, -0.89], [1.259, 7.553, -0.89], [-2.518, 2.518, 0.0], [-2.518, 5.036, 0.0], [0.0, 0.0, 0.0], [0.0, 2.518, 0.0], [0.0, 5.036, 0.0], [0.0, 7.553, 0.0], [2.518, 2.518, 0.0], [2.518, 5.036, 0.0], [-2.518, 3.777, 0.89], [-2.518, 6.294, 0.89], [0.0, 1.259, 0.89], [0.0, 3.777, 0.89], [0.0, 6.294, 0.89], [0.0, 8.812, 0.89], [2.518, 3.777, 0.89], [2.518, 6.294, 0.89], [-1.259, 1.259, 1.78], [-1.259, 3.777, 1.78], [-3.777, 3.777, 1.78], [1.259, 1.259, 1.78], [1.259, 3.777, 1.78], [1.259, 6.294, 1.78], [-1.259, 6.294, 1.78], [3.777, 3.777, 1.78], [-1.259, 2.518, 2.67], [-1.259, 5.036, 2.67], [-3.777, 5.036, 2.67], [1.259, 2.518, 2.67], [1.259, 5.036, 2.67], [1.259, 7.553, 2.67], [-1.259, 7.553, 2.67], [3.777, 5.036, 2.67], [0.0, 0.0, 3.561], [0.0, 2.518, 3.561], [-2.518, 2.518, 3.561], [-2.518, 5.036, 3.561], [2.518, 2.518, 3.561], [2.518, 5.036, 3.561], [0.0, 5.036, 3.561], [0.0, 7.553, 3.561], [2.516, 6.295, 4.444], [-2.516, 6.295, 4.444], [-2.52, 3.778, 4.447], [-0.0, 3.779, 4.456], [2.522, 3.772, 4.446], [0.002, 1.259, 4.456], [-0.002, 8.815, 4.455], [-0.0, 6.291, 4.453], [-3.761, 6.29, 5.337], [-1.274, 3.771, 5.337], [1.274, 3.774, 5.342], [-1.273, 6.295, 5.34], [-3.765, 3.779, 5.342], [1.271, 6.3, 5.335], [3.765, 3.788, 5.344], [3.763, 6.295, 5.337], [-1.268, 5.029, 6.225], [-3.764, 5.038, 6.239], [1.258, 5.042, 6.223], [1.281, 2.51, 6.229], [3.76, 5.042, 6.238], [-1.27, 2.516, 6.236], [1.261, 7.554, 6.229], [-1.275, 7.56, 6.225], [-0.005, 5.044, 7.079], [-0.002, 10.073, 7.079], [0.008, 2.513, 7.075], [-0.007, 7.546, 7.078], [-2.511, 5.037, 7.178], [-2.512, 7.55, 7.175], [2.506, 5.038, 7.17], [-2.529, 2.52, 7.169], [-0.008, 3.786, 7.908], [-0.004, 1.256, 7.928], [-0.005, 6.292, 7.929], [0.009, 8.807, 7.92], [2.515, 3.777, 8.082], [2.509, 6.297, 8.099], [-2.521, 3.774, 8.092], [-2.523, 6.3, 8.107], [-1.184, 1.261, 8.918], [1.154, 3.785, 8.916], [1.167, 1.262, 8.924], [-1.176, 6.289, 8.928], [-1.16, 8.806, 8.921], [-1.174, 3.781, 8.92], [1.169, 6.292, 8.925], [1.167, 8.808, 8.94], [-0.9, 2.544, 9.737], [0.864, 2.545, 9.735], [4.187, 5.023, 9.741], [-0.868, 5.026, 9.763], [-4.184, 5.024, 9.758], [0.851, 5.037, 9.759], [-0.834, 7.532, 9.768], [0.824, 7.533, 9.775], [2.599, 3.748, 11.071], [-2.664, 3.763, 11.33], [-0.028, 1.336, 11.41], [-0.016, 6.146, 11.676], [2.632, 6.133, 12.716], [-2.676, 6.496, 12.755], [-0.263, 8.449, 13.166], [-0.716, 3.594, 13.277], [1.862, 3.951, 14.252], [0.096, 0.807, 14.384], [-1.323, 5.78, 14.986], [1.828, 7.611, 14.88], [-0.949, 8.441, 15.794], [-0.542, 3.005, 15.847], [1.011, 5.407, 16.433], [-3.521, 4.875, 16.465], [3.662, 5.747, 17.277], [1.85, 2.543, 17.314], [0.441, 7.568, 18.055], [-1.374, 4.361, 18.092], [-4.259, 5.238, 18.905], [1.279, 4.709, 18.933], [2.83, 7.108, 19.519], [-1.796, 6.708, 19.574], [0.46, 2.5, 20.489], [3.609, 4.331, 20.383]]}, "structure_relaxed_in_r2scan": {"lattice_angstrom": [[5.035, 5.035, 0.0], [-5.035, 5.035, 0.0], [2.531, -0.895, 34.41]], "species": ["Zr", "Zr", "Ge", "Ge", "Ge", "Ge", "Zr", "Zr", "Zr", "Zr", "C", "C", "C", "C", "C", "C", "C", "C", "C", "C", "C", "C", "C", "C", "C", "C", "C", "C", "C", "C", "C", "C", "C", "C", "C", "C", "C", "C", "C", "C", "C", "C", "C", "C", "C", "C", "C", "C", "C", "C", "C", "C", "C", "C", "C", "C", "C", "C", "C", "C", "C", "C", "C", "C", "C", "C", "C", "C", "C", "C", "C", "C", "C", "C", "C", "C", "C", "C", "C", "C", "C", "C", "C", "C", "C", "C", "C", "C", "C", "C", "C", "C", "C", "C", "C", "C", "C", "C", "C", "C", "C", "C", "C", "C", "C", "C", "C", "C", "C", "C", "C", "C", "C", "C", "C", "C", "C", "C", "C", "C", "C", "C", "C", "C", "C", "C", "C", "C", "C", "C", "C", "C", "C", "C", "C", "C", "C", "C", "C", "C", "C", "C", "C", "C", "C", "C", "C", "C", "C", "C", "C", "C", "C", "C", "C", "C", "C", "C", "C", "C", "C", "C", "C", "C", "C", "C", "C", "C", "C", "C", "C", "C", "C", "C", "C", "C", "C", "C", "C", "C", "C", "C", "C", "C", "C", "C", "Zr", "Zr", "Zr", "Zr", "Ge", "Ge", "Ge", "Ge", "Zr", "Zr", "Zr", "Zr", "Ge", "Ge", "Ge", "Ge", "Zr", "Zr", "Zr", "Zr", "Ge", "Ge", "Ge", "Ge", "Zr", "Zr"], "cartesian_positions_angstrom": [[-0.142, 0.327, -13.496], [-1.937, 7.285, -13.37], [0.593, 7.615, -12.293], [0.107, 2.734, -12.162], [2.656, 4.724, -11.874], [-2.618, 5.15, -11.812], [0.01, 5.083, -10.738], [0.004, 10.028, -10.543], [-2.452, 2.559, -10.374], [2.471, 2.495, -10.175], [-0.845, 3.781, -8.884], [0.866, 6.3, -8.878], [-0.848, 6.298, -8.88], [-0.861, 1.272, -8.864], [0.835, 3.786, -8.875], [0.837, 1.267, -8.855], [-0.859, 8.788, -8.851], [0.886, 8.791, -8.849], [-1.174, 2.521, -8.033], [1.152, 2.525, -8.023], [1.173, 7.544, -8.025], [3.853, 5.032, -8.034], [-1.172, 5.036, -8.047], [1.176, 5.036, -8.04], [-1.154, 7.545, -8.02], [-3.858, 5.034, -8.025], [-2.512, 5.039, -7.221], [2.513, 5.029, -7.214], [2.517, 7.556, -7.199], [-2.52, 7.545, -7.204], [-0.011, 2.521, -7.034], [5.031, 5.034, -7.042], [0.0, 5.04, -7.048], [0.008, 7.548, -7.026], [2.52, 6.292, -6.289], [2.514, 3.769, -6.289], [-2.518, 6.289, -6.284], [-2.512, 3.784, -6.285], [-0.0, 1.26, -6.185], [-0.002, 3.779, -6.19], [-0.001, 8.81, -6.183], [0.002, 6.292, -6.184], [-3.764, 6.296, -5.341], [1.274, 6.291, -5.342], [3.76, 3.776, -5.344], [1.268, 3.783, -5.346], [3.763, 6.292, -5.343], [-1.268, 3.779, -5.34], [-3.762, 3.776, -5.344], [-1.27, 6.293, -5.342], [3.763, 5.033, -4.452], [1.273, 5.036, -4.449], [-1.273, 5.037, -4.45], [-3.763, 5.035, -4.453], [1.271, 2.523, -4.454], [-1.27, 2.517, -4.453], [1.272, 7.552, -4.453], [-1.271, 7.553, -4.452], [0.0, 0.0, -3.561], [0.0, 2.518, -3.561], [-2.518, 2.518, -3.561], [-2.518, 5.036, -3.561], [2.518, 2.518, -3.561], [2.518, 5.036, -3.561], [0.0, 5.036, -3.561], [0.0, 7.553, -3.561], [0.0, 1.259, -2.67], [0.0, 3.777, -2.67], [-2.518, 3.777, -2.67], [-2.518, 6.294, -2.67], [2.518, 3.777, -2.67], [2.518, 6.294, -2.67], [0.0, 6.294, -2.67], [0.0, 8.812, -2.67], [-3.777, 3.777, -1.78], [1.259, 1.259, -1.78], [-1.259, 1.259, -1.78], [-1.259, 3.777, -1.78], [-1.259, 6.294, -1.78], [3.777, 3.777, -1.78], [1.259, 3.777, -1.78], [1.259, 6.294, -1.78], [-3.777, 5.036, -0.89], [1.259, 2.518, -0.89], [-1.259, 2.518, -0.89], [-1.259, 5.036, -0.89], [-1.259, 7.553, -0.89], [3.777, 5.036, -0.89], [1.259, 5.036, -0.89], [1.259, 7.553, -0.89], [-2.518, 2.518, 0.0], [-2.518, 5.036, 0.0], [0.0, 0.0, 0.0], [0.0, 2.518, 0.0], [0.0, 5.036, 0.0], [0.0, 7.553, 0.0], [2.518, 2.518, 0.0], [2.518, 5.036, 0.0], [-2.518, 3.777, 0.89], [-2.518, 6.294, 0.89], [0.0, 1.259, 0.89], [0.0, 3.777, 0.89], [0.0, 6.294, 0.89], [0.0, 8.812, 0.89], [2.518, 3.777, 0.89], [2.518, 6.294, 0.89], [-1.259, 1.259, 1.78], [-1.259, 3.777, 1.78], [-3.777, 3.777, 1.78], [1.259, 1.259, 1.78], [1.259, 3.777, 1.78], [1.259, 6.294, 1.78], [-1.259, 6.294, 1.78], [3.777, 3.777, 1.78], [-1.259, 2.518, 2.67], [-1.259, 5.036, 2.67], [-3.777, 5.036, 2.67], [1.259, 2.518, 2.67], [1.259, 5.036, 2.67], [1.259, 7.553, 2.67], [-1.259, 7.553, 2.67], [3.777, 5.036, 2.67], [0.0, 0.0, 3.561], [0.0, 2.518, 3.561], [-2.518, 2.518, 3.561], [-2.518, 5.036, 3.561], [2.518, 2.518, 3.561], [2.518, 5.036, 3.561], [0.0, 5.036, 3.561], [0.0, 7.553, 3.561], [2.525, 6.295, 4.445], [-2.518, 6.295, 4.444], [-2.523, 3.776, 4.445], [0.002, 3.778, 4.456], [2.516, 3.776, 4.445], [0.001, 1.258, 4.455], [-0.004, 8.813, 4.456], [-0.0, 6.293, 4.455], [-3.762, 6.294, 5.342], [-1.276, 3.776, 5.339], [1.274, 3.775, 5.344], [-1.274, 6.3, 5.339], [-3.767, 3.776, 5.342], [1.276, 6.294, 5.335], [3.759, 3.776, 5.344], [3.767, 6.289, 5.344], [-1.271, 5.04, 6.226], [-3.763, 5.035, 6.234], [1.27, 5.038, 6.228], [1.27, 2.516, 6.236], [3.761, 5.033, 6.238], [-1.278, 2.516, 6.23], [1.27, 7.55, 6.228], [-1.273, 7.553, 6.236], [-0.001, 5.044, 7.069], [0.001, 10.065, 7.076], [-0.006, 2.519, 7.075], [0.001, 7.547, 7.076], [-2.517, 5.03, 7.175], [-2.518, 7.552, 7.178], [2.512, 5.041, 7.178], [-2.525, 2.515, 7.172], [-0.006, 3.788, 7.909], [0.002, 1.257, 7.929], [-0.0, 6.29, 7.939], [0.005, 8.803, 7.922], [2.516, 3.778, 8.089], [2.517, 6.297, 8.109], [-2.514, 3.771, 8.095], [-2.519, 6.292, 8.103], [-1.175, 1.258, 8.914], [1.152, 3.778, 8.909], [1.177, 1.261, 8.923], [-1.18, 6.293, 8.925], [-1.157, 8.803, 8.913], [-1.167, 3.783, 8.916], [1.174, 6.29, 8.933], [1.17, 8.806, 8.921], [-0.89, 2.535, 9.74], [0.86, 2.539, 9.745], [4.197, 5.024, 9.745], [-0.87, 5.031, 9.765], [-4.177, 5.02, 9.754], [0.846, 5.027, 9.766], [-0.834, 7.54, 9.763], [0.846, 7.543, 9.774], [2.566, 3.789, 11.067], [-2.596, 3.737, 11.271], [-0.011, 1.305, 11.43], [-0.01, 6.232, 11.626], [2.611, 6.154, 12.71], [-2.664, 6.575, 12.761], [-0.127, 8.567, 13.057], [-0.608, 3.683, 13.185], [1.919, 4.008, 14.261], [0.125, 0.895, 14.383], [-1.239, 5.88, 14.918], [1.923, 7.712, 14.835], [-0.863, 8.555, 15.76], [-0.45, 3.115, 15.819], [1.102, 5.544, 16.398], [-3.398, 5.017, 16.422], [3.768, 5.888, 17.253], [1.962, 2.684, 17.296], [0.549, 7.71, 18.009], [-1.261, 4.504, 18.052], [-4.167, 5.378, 18.883], [1.407, 4.85, 18.905], [2.963, 7.276, 19.488], [-1.66, 6.874, 19.545], [0.589, 2.686, 20.473], [3.748, 4.51, 20.386]]}}], "notes_on_the_results": {"notes": ["the search could add or remove atoms at the chemical potentials given, as if from a reservoir, and the interface energy includes what that gained; had the two crystals been their only source, with pure elements left over, the same cells would give 3.58 J/m², or less if those elements reacted in turn"]}, "run_times": ["structure search with the learned potential PET-MAD, 4 runs (142 to 212 atoms): 706 to 1,630 s each on 16 vCPUs (AMD EPYC, Intel Xeon).", "r²SCAN relaxation in our DFT code, 2 runs (160 to 212 atoms): 205 to 241 s each on 16 vCPUs (Intel Xeon).", "r²SCAN single point in our DFT code (160 atoms): 330 s on 16 vCPUs (Intel Xeon).", "r²SCAN single point in our DFT code (212 atoms): 196 s on 16 vCPUs (Intel Xeon)."]}